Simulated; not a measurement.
{"formula": "Li4TiTe3O12", "space_group": "P2", "property": "refractive index and optical absorption", "method": {"name": "r²SCAN by independent particles, moved to HSE06's gap, without excitons, local fields, phonons or spin–orbit coupling", "program": "dft", "known_error": "In our tests on 54 crystals with direct gaps over 1.2 eV, it missed the refractive index measured below the gap by 3% on average, while Abbe numbers were about a quarter too high, and absorption near the edge was often only half the measured."}, "notes": ["If p, d or f levels of Te form a band edge, spin–orbit coupling mixes them, which can brighten a weak or forbidden transition, though not one that parity forbids.", "The onsets share the error of HSE06's gap. In our tests on 25 oxides of early transition metals to which it gave 2 to 4 eV, HSE06 missed the measured gap, mostly an edge of absorption, by 0.4 eV on average, and was usually too wide.", "Coordinates of k are in the reciprocal axes of the conventional cell.", "The remaining notes are on the crystal's structure and ground state.", "The gap in r²SCAN is typically 20 to 30% too narrow, by our tests."], "structure": {"cell": {"a": 4.995, "b": 8.794, "c": 5.128, "beta": 94.95}, "sites": [["Li", "1a", 0, 0, 0], ["Li", "1b", 0, 0.3889, 0.5], ["Li", "1c", 0.5, 0.82, 0], ["Li", "1d", 0.5, 0.5467, 0.5], ["Ti", "1a", 0, 0.5862, 0], ["Te", "1b", 0, 0.771, 0.5], ["Te", "1c", 0.5, 0.2911, 0], ["Te", "1d", 0.5, 0.0907, 0.5], ["O", "2e", 0.1961, 0.6033, 0.6881], ["O", "2e", 0.2188, 0.7434, 0.2102], ["O", "2e", 0.2082, 0.9156, 0.7005], ["O", "2e", 0.2677, 0.4386, 0.1342], ["O", "2e", 0.2826, 0.1348, 0.1453], ["O", "2e", 0.2947, 0.2654, 0.6625]], "relaxed_in": "r²SCAN", "starting_structure": "a calculated one from the Materials Project"}, "values": {"refractive_index_at_long_wavelengths": 2.02, "electronic_permittivity": 4.1, "refractive_index_at_589_nm": 2.09, "refractive_index_at_589_nm_by_polarisation": {"nearly perpendicular to the bc plane": 2.03, "along b": 2.09, "at 10° from c": 2.15}, "birefringence_at_long_wavelengths": 0.109, "birefringence_at_589_nm": 0.12, "abbe_number": 20, "onset_of_direct_absorption_at_1_per_μm_eV": 3.4, "onset_above_band_gap_eV": 0.2, "onset_of_direct_absorption_at_10_per_μm_eV": 3.79, "direct_absorption_at_589_nm_per_μm": 0, "efficiency_of_an_ideal_solar_cell_0.5_μm_thick_by_direct_absorption_percent": 1.6}, "ground_state": {"method": "r²SCAN", "program": "dft", "energy_above_hull_meV_per_atom": 44, "magnetic_order": "none"}, "notes_on_the_results": {"notes": ["Every transition is moved up by 1.01 eV, which makes the least direct gap 3.40 eV, as in HSE06. The band gap in HSE06 is 3.20 eV, and without phonons nothing is absorbed between the two.", "The transition across r²SCAN's least direct gap, at the zone-boundary point k = (0, 0.5, 0.5), is weak: its Kane energy 2|p|²/m is 0.03 eV, as a mean over polarisations. The first transition at that point whose mean Kane energy is 1 eV or more lies 1.78 eV higher.", "The polarisations' onsets lie close together: their spread, from where one reaches 1 per μm to where all do, is 0.01 eV.", "Up to 10 eV, the mean ε₂, smoothed by 0.1 eV, has 5 peaks, of which the lowest in energy and the most prominent are 1.0 at 3.8 eV, 3.1 at 5.0 eV, 4.2 at 6.8 eV and 4.1 at 8.8 eV."]}, "run_times": {"this_property": ["HSE06 single point with band energies (20 atoms, 48 k-points, bands at 6 k-points): 44 s on 16 vCPUs (Intel Xeon).", "r²SCAN single point with independent-particle optics (20 atoms, 72 k-points, 130 bands, k·p interpolation between the k-points): 2.0 min on 4 vCPUs (Intel Xeon).", "r²SCAN single point with independent-particle optics (20 atoms, 72 k-points, 1 k-point for the optics, 33 empty bands): 72 s on 4 vCPUs (Intel Xeon).", "Together these used 24 vCPU-minutes."]}}